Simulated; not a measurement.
{"formula": "Ni3Se4", "space_group": "C2/m", "property": "Bader charges", "method": {"name": "r²SCAN, with Bader's analysis of the density", "program": "our DFT code", "known_error": "In our tests on over 100 crystals, our DFT code's and VASP's mean charges of an element differed by 0.01 e in the median, and by about 0.3 e at most, in perchlorates, where our DFT code's match a calculation with all the electrons."}, "notes": ["Sites are numbered by element in the order of the structure's list, and are given only where an element's atoms differ by 0.05 e or more.", "A Bader charge is not an oxidation state: in a salt it's usually smaller, and in an alloy it also counts how the atoms share the space.", "Our own script averages the atoms' charges, and gives any maximum of the density on a bond between two like atoms of a non-metal or metalloid to those atoms.", "Electrons between the atoms, as in an electride, count as an atom's unless the density has a maximum there.", "The remaining notes are on the crystal's structure and ground state.", "A real form can lie above another if it is made at high pressure or temperature. DFT can also misrank two forms, as r²SCAN puts rutile above anatase, and hcp Co above bcc.", "Without a U, r²SCAN can turn an insulating sulfide or selenide with moments into a metal, as r²SCAN did GaV₄S₈ in our tests, though most such metals had no gap in HSE06 either.", "r²SCAN can give a metal moments that are too large, or that the real one lacks, and can choose the wrong order."], "values": {"mean_charges_e": {"Ni": 0.54, "Se": -0.41}, "charges_of_unlike_sites_e": {"Se1": -0.37, "Se2": -0.45}, "mean_basin_volumes_Å3": {"Ni": 10.7, "Se": 21.7}}, "structure": {"cell": {"a": 12.334, "b": 3.637, "c": 6.22, "beta": 121.59}, "sites": [["Ni", "2a", 0, 0, 0], ["Ni", "4i", 0.2598, 0, 0.2464], ["Se", "4i", 0.1218, 0, 0.7851], ["Se", "4i", 0.3663, 0, 0.7075]], "relaxed_in": "r²SCAN", "starting_structure": "a measured one from the Crystallography Open Database"}, "ground_state": {"method": "r²SCAN", "program": "our DFT code", "energy_above_hull_meV_per_atom": 40, "magnetic_order": "ferrimagnetic"}, "notes_on_the_results": {"notes": ["The remaining notes are on the crystal's structure and ground state.", "The crystal lies 40 meV per atom above another structure of this formula, one from the Materials Project in space group Fd-3m."]}, "run_times": {"this_property": ["Our DFT code, r²SCAN single point with Bader charges (7 atoms, 768 k-points, spin-polarised): 47 s on 16 vCPUs (AMD EPYC)."]}}